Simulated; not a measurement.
{"formula": "Rb9O2", "space_group": "P2_1/m", "property": "electric field gradients and quadrupole couplings", "method": {"name": "r²SCAN+rVV10", "program": "dft", "known_error": "In our tests on 74 crystals, none a known magnet or with a U, 83 quadrupole couplings lay typically 10% from the measured ones, but small ones can be far off, and in four salts with nearly degenerate d orbitals Fe's Mössbauer splittings were mostly 1.6 to 3 times too large."}, "notes": ["The gradients are for atoms at rest. Vzz is the tensor's principal value of largest size. A coupling is the size of eQVzz/h, for the isotope's tabulated quadrupole moment Q (Stone, IAEA, INDC(NDS)-0833, 2021). A site's number counts its element's sites in the structure's order.", "The gradients are those of the magnetic state, whose order, uneven filling of the orbitals or slight distortion can give a site a gradient or an asymmetry that the structure's symmetry forbids. Where it makes a site's atoms differ, the largest is given. An NQR line leaves out the hyperfine field of that order, which would split it.", "The remaining notes are on the crystal's structure and ground state.", "Without a U, r²SCAN+rVV10 can turn an insulating salt or complex with moments into a metal."], "caution": "Some of these results are doubtful; see the notes after them.", "structure": {"cell": {"a": 8.304, "b": 14.009, "c": 11.671, "beta": 105.3}, "sites": [["Rb", "2e", 0.0265, 0.25, 0.3908], ["Rb", "2e", 0.1536, 0.25, 0.986], ["Rb", "2e", 0.5633, 0.25, 0.6454], ["Rb", "4f", 0.0613, 0.6237, 0.3228], ["Rb", "4f", 0.2734, 0.611, 0.0506], ["Rb", "4f", 0.3914, 0.6107, 0.6428], ["O", "2e", 0.7775, 0.25, 0.4976], ["O", "2e", 0.8451, 0.25, 0.835]], "relaxed_in": "r²SCAN+rVV10", "starting_structure": "a measured one from the Crystallography Open Database"}, "values": {"sites": {"Rb1": {"Vzz_1e21_V_per_m2": -9.7, "asymmetry": 0.12, "Vzz_axis": "towards a neighbouring O", "isotope": "87Rb", "quadrupole_coupling_size_MHz": 31.3, "highest_NQR_line_MHz": 15.7}, "Rb2": {"Vzz_1e21_V_per_m2": -9.84, "asymmetry": 0.1, "Vzz_axis": "towards a neighbouring O", "isotope": "87Rb", "quadrupole_coupling_size_MHz": 31.8, "highest_NQR_line_MHz": 15.9}, "Rb3": {"Vzz_1e21_V_per_m2": 8.44, "asymmetry": 0.22, "Vzz_axis": "along b", "isotope": "87Rb", "quadrupole_coupling_size_MHz": 27.2, "highest_NQR_line_MHz": 13.7}, "Rb4": {"Vzz_1e21_V_per_m2": 8.21, "asymmetry": 0.22, "Vzz_axis": "at 90° to its shortest bond (to O)", "isotope": "87Rb", "quadrupole_coupling_size_MHz": 26.5, "highest_NQR_line_MHz": 13.4}, "Rb5": {"Vzz_1e21_V_per_m2": -9.13, "asymmetry": 0.03, "Vzz_axis": "towards a neighbouring O", "isotope": "87Rb", "quadrupole_coupling_size_MHz": 29.5, "highest_NQR_line_MHz": 14.7}, "Rb6": {"Vzz_1e21_V_per_m2": -9.05, "asymmetry": 0.1, "Vzz_axis": "towards a neighbouring O", "isotope": "87Rb", "quadrupole_coupling_size_MHz": 29.2, "highest_NQR_line_MHz": 14.6}, "O1": {"Vzz_1e21_V_per_m2": -0.74, "asymmetry": 0.02, "isotope": "17O", "quadrupole_coupling_size_MHz": 0.458, "highest_NQR_line_MHz": 0.137}, "O2": {"Vzz_1e21_V_per_m2": -0.84, "asymmetry": 0.62, "isotope": "17O", "quadrupole_coupling_size_MHz": 0.518, "highest_NQR_line_MHz": 0.146}}}, "ground_state": {"method": "r²SCAN+rVV10", "program": "dft", "energy_above_hull_meV_per_atom": 0, "magnetic_order": "ferromagnetic", "kind_of_order_is_decided_in_this_method": false}, "notes_on_the_results": {"notes": ["At O1 and O2, a coarser mesh of k-points may change the gradient by up to a quarter, or by 0.04 × 10²¹ V/m² where it is small.", "The remaining notes are on the crystal's structure and ground state.", "The magnetic order is undecided, since no order with opposed spins was tried. DFT often gives a metal weak moments that the real one lacks, so this one's may not be real."]}, "run_times": {"this_property": ["r²SCAN+rVV10 single point with electric field gradients, with its SCF unconverged, 2 runs (22 atoms, 144 k-points, spin-polarised): 20 to 53 min each on 16 vCPUs (Intel Xeon).", "r²SCAN+rVV10 single point with electric field gradients (22 atoms, 144 k-points, spin-polarised): 31 min on 32 vCPUs (Intel Xeon).", "r²SCAN+rVV10 single point with electric field gradients (22 atoms, 72 k-points, spin-polarised): 61 min on 16 vCPUs (Intel Xeon).", "Together these used 52 vCPU-hours."]}}